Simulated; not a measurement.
{"formula": "Ti2Pt2GaBi", "space_group": "I-42d", "property": "surface energy and band edges", "of": {"face": "(0 0 1)", "termination": "half a plane of Pt, with Ti at 1.44 Å beneath it as cut"}, "method": {"name": "r²SCAN on a slab, with HSE06 for the band edges that are marked so", "program": "dft", "known_error": "In our tests on ten faces, ionisation energies were on average 0.4 eV off in HSE06 and 0.8 in r²SCAN, and up to 1.1 and 1.7 too low (MgO), and seven faces' affinities 0.3 and 0.4 eV off on average, and up to 0.9 and 1.2; the surface energy is untested."}, "notes": ["The band edges given are the crystal's own.", "The surface stress is rough: in our test on one face of a metal, it went from 0.8 to 1.9 N/m with the mesh and the thickness.", "The cut leaves half of one plane on each side, and a face that ends in a whole plane can have very different values.", "The slab is bare and stoichiometric. A learned potential (PET-OMat) chose its cut and starting positions, from which r²SCAN relaxed it, with its middle held. A reconstruction may have been missed.", "The remaining notes are on the crystal's structure and ground state.", "In an intermetallic compound, boride, carbide or silicide of a transition metal, the gap in r²SCAN can be too wide as well as too narrow.", "With spin–orbit coupling a gap in r²SCAN is usually too narrow, so it needn't be nearer the real one than the gap without."], "caution": "Some of these results are doubtful; see the notes after them.", "values": {"surface_energy_J_per_m2": 1.82, "ionisation_energy_eV": 4.6, "electron_affinity_eV": 3.7, "ionisation_energy_hse06_eV": 4.67, "electron_affinity_hse06_eV": 3.46, "work_function_eV": 4.07, "gap_at_face_eV": 0.0, "tensile_surface_stress_averaged_over_directions_N_per_m": 1.9, "outer_atoms_move_out_from_slab_middle_A": {"Pt": -0.39}}, "structure": {"cell": {"a": 6.167, "c": 12.265}, "sites": [["Ti", "8c", 0, 0, 0.2428], ["Pt", "8d", 0.2298, 0.25, 0.125], ["Ga", "4a", 0, 0, 0], ["Bi", "4b", 0, 0, 0.5]], "relaxed_in": "r²SCAN", "starting_structure": "a calculated one from the Open Quantum Materials Database", "slab": {"atoms": 36, "thickness_A": 18.4, "surface_cell": {"a": 6.17, "b": 6.17, "gamma": 90.0}}}, "ground_state": {"method": "r²SCAN", "program": "dft", "energy_above_hull_meV_per_atom": 0, "magnetic_order": "none"}, "notes_on_the_results": {"notes": ["The face has states of its own at the Fermi level. Moments or a larger reconstruction could open a gap and lower the energy.", "HSE06 was run on a mesh that is coarse for a slab with no gap, so its band edges are less sure.", "The cut breaks 5.3 Pt–Bi (2.74 Å), 5.3 Pt–Ga (2.60 Å), 5.3 Ti–Bi (3.16 Å), 5.3 Ti–Ga (2.98 Å) and 5.3 Ti–Pt (2.54 Å) bonds per nm², besides 5.3 Ti–Pt (2.79 Å) contacts, for the two new faces together.", "The values leave out spin–orbit coupling, which takes the crystal's gap from 0.90 to 0.80 eV, and can move both band edges."]}, "run_times": {"this_property": ["The learned potential PET-OMat, first guess at the structure, which DFT may not use (12 atoms): 11 s on 4 vCPUs (AMD EPYC).", "The learned potential PET-OMat, screening and relaxations of candidate slabs, 3 runs (at most 128 atoms): from 42 s (1 face) to 4.4 min (12 faces) on 16 vCPUs (Intel Xeon), summing to 5.8 min.", "r²SCAN single point, 22 runs: from 22 s (36 atoms, 20 k-points, cell with vacuum) to 8.4 min (60 atoms, 56 k-points, cell with vacuum) on 16 vCPUs, summing to 47 min.", "r²SCAN single point, 5 runs: from 57 s (24 atoms, 16 k-points, cell with vacuum) to 3.0 min (24 atoms, 105 k-points) on 4 vCPUs (Intel Xeon), summing to 7.8 min.", "r²SCAN relaxation in a fixed cell, 13 runs (cell with vacuum): from 35 s (24 atoms, 12 k-points, 5 steps) to 4.5 min (72 atoms, 8 k-points, 5 steps) on 16 vCPUs, summing to 23 min.", "HSE06 single point with band energies (12 atoms, 75 k-points, bands at 1 k-point): 27 s on 16 vCPUs (AMD EPYC).", "r²SCAN single point with band energies (12 atoms, 75 k-points, bands at 1 k-point): 19 s on 4 vCPUs (Intel Xeon).", "r²SCAN single point with band energies, 4 runs (cell with vacuum): from 69 s (36 atoms, 81 k-points, bands at 16 k-points) to 5.7 min (60 atoms, 56 k-points, bands at 20 k-points) on 16 vCPUs, summing to 12 min.", "HSE06 single point, 5 runs (cell with vacuum): from 1.9 min to 6.4 min (both of those: 36 atoms, 9 k-points) on 16 vCPUs, summing to 20 min.", "Together these used 29 vCPU-hours.", "These runs were for 5 cuts of its faces together."]}}